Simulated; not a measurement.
{"formula": "Li2MgSi", "space_group": "P-43m", "property": "point defect", "of": {"defect": "interstitial Li"}, "method": {"name": "HSE06 supercell at one k-point, with the atoms held where r²SCAN left them after a search in PBEsol, and corrected for its size", "program": "VASP 6.6.1, with our DFT code for the band gap and the permittivities, and pydefect 0.10.1 for the correction"}, "notes": ["Only its likeliest places were calculated, so a lower one may have been missed. Only the nearest neighbours are listed, so longer bonds may be left out.", "A shallow level's depth isn't the hybrid's own, since the model takes its mass and permittivity from the study in r²SCAN.", "The remaining notes are on the crystal's structure and ground state.", "A real form can lie above another if it is made at high pressure or temperature. DFT can also misrank two forms, as r²SCAN puts rutile above anatase, and hcp Co above bcc."], "caution": "Some of these results are doubtful; see the notes after them.", "values": {"host_band_gap_eV": 0.49, "stable_charges": [1, 0], "transition_levels": [{"charges": "+1/0", "above_valence_band_eV": 0.48, "below_conduction_band_eV": 0.02, "kind": "shallow donor"}]}, "structure": {"cell": {"a": 6.348}, "sites": [["Li", "1a", 0, 0, 0], ["Li", "3d", 0.5, 0, 0], ["Li", "4e", 0.227, 0.227, 0.227], ["Mg", "1b", 0.5, 0.5, 0.5], ["Mg", "3c", 0, 0.5, 0.5], ["Si", "4e", 0.7526, 0.7526, 0.7526]], "relaxed_in": "r²SCAN", "starting_structure": "a calculated one from the Materials Project"}, "ground_state": {"method": "r²SCAN", "program": "our DFT code", "energy_above_hull_meV_per_atom": 7, "magnetic_order": "none"}, "notes_on_the_results": {"notes": ["Charges from +1 to −1 were calculated, in a supercell of 64 atoms whose images lie 11.0 Å apart. There, at one mean-value k-point, away from Γ, VASP relaxed seven defect structures with PBEsol, and then, with r²SCAN, the best at each charge that the defect held. A relaxation stops, often at its first step in the second functional, once it is predicted to gain under 4 meV more in the first or 8 meV in the second, and that gain is counted. One that runs out of steps may have up to 50 meV left. The size correction (after Kumagai and Oba) uses a static permittivity of 25, from our DFT code's perturbation theory with r²SCAN. That functional gives this crystal a direct gap of only 0.46 eV, so the permittivity is a rough one, from a coarse k-mesh that avoids the points of high symmetry.", "VASP then ran HSE06 on two of the defect's structures and on the perfect cell, with the atoms held. Those are the states that were stable in r²SCAN or might become so, and the hybrid hasn't tested any other charge. The valence-band top is the perfect cell's highest level, moved by r²SCAN's step from its k-point to the true top, and the gap of 0.5 eV is HSE06's by our DFT code.", "As the Fermi level rises through the gap, the defect's charge goes from +1 to 0. (+1/0) is shallow: no deeper state of its electron was found, and a hydrogen-like model with a calculated band mass of 0.82 free-electron masses binds it by roughly 0.018 eV. No negative state was found to be stable in the gap.", "Counting from the valence-band top, the study from r²SCAN's energies, in the same gap, has (+1/0) shallow, about 0.018 eV from the conduction-band bottom by a hydrogen-like model.", "At a charge of +1, it has 2 Li at 2.11 Å, 1 Mg at 2.49 Å and 1 Si at 2.54 Å, and one Li atom has moved 1.2 Å away from it.", "In HSE06 some of the charge is in a band at a charge of 0, so that state is left out.", "These further numbers aren't settled. A state at a charge of 0 isn't counted, since some of the charge is in a band. If it is counted, then by HSE06's own states, at +1 and 0, (+1/0) lies 0.08 eV below the conduction-band bottom. The energy of so spread an electron depends on the cell. At its one k-point, the perfect crystal's lowest empty level lies 0.27 eV above the conduction-band bottom, and the electron gains up to 0.13 eV by exchange with itself.", "The remaining notes are on the crystal's structure and ground state.", "The crystal lies 7 meV per atom above another structure of this formula, one from our own calculations in space group P6_3mc.", "In r²SCAN, a gap as narrow as this crystal's is often half the real one, or less."], "on_the_method": {"known_error": "This sort of defect wasn't checked systematically, but donors' levels deeper than 0.1 eV were 0.3 eV from measured ones on average, and anion vacancies' 0.5 eV."}}, "run_times": {"this_property": ["Our DFT code, r²SCAN single point (16 atoms, 54 k-points): 8 s on 4 vCPUs (AMD EPYC).", "Our DFT code, HSE06 single point with band energies (16 atoms, 54 k-points, bands at 2 k-points): 37 s on 16 vCPUs (AMD EPYC).", "Our DFT code, r²SCAN single point with band energies (16 atoms, 5×5×5 k-mesh, bands at 4 k-points): 8 s on 4 vCPUs (AMD EPYC).", "Our DFT code, r²SCAN DFPT permittivity and Born charges with their ground state (16 atoms, 32 k-points): 2.0 min on 4 vCPUs (AMD EPYC).", "Our DFT code, r²SCAN DFPT Γ-point phonons with their ground state (16 atoms, 32 k-points): 2.8 min on 16 vCPUs (AMD EPYC).", "pydefect, finite-size charge corrections, 7 runs: 2 to 3 s each on 4 vCPUs (AMD EPYC), summing to 17 s.", "Its runs, timed or not, include those on the perfect crystal, and the semilocal search for the defect's structures."]}}